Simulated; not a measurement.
{"formula": "Ca3Al2P4", "space_group": "C2/c", "property": "point defect", "of": {"defect": "Al on Ca's site", "site": ["Ca", "4e", 0, 0.0986, 0.25]}, "method": {"name": "r²SCAN supercell at one k-point, searched from several starting structures in PBEsol, corrected for its size, and set against HSE06's band edges", "program": "VASP 6.6.1, with our DFT code for the band edges and the permittivity, and pydefect 0.10.1 for the correction", "known_error": "This sort of defect wasn't checked systematically, but donors' levels deeper than 0.1 eV were 0.4 eV from measured ones on average, and anion vacancies' 0.6 eV; formation energies were 0.5 eV off for Schottky and Frenkel pairs, nearly all in halides, and a like calculation of neutral oxygen vacancies was 0.8 eV off."}, "notes": ["The remaining notes are on the crystal's structure and ground state.", "The gap in r²SCAN is typically 20 to 30% too narrow, by our tests."], "caution": "Some of these results are doubtful; see the notes after them.", "values": {"host_band_gap_eV": 1.93, "stable_charges": [1, 0, -1], "transition_levels": [{"charges": "+1/0", "above_valence_band_eV": 1.28, "below_conduction_band_eV": 0.65}, {"charges": "0/-1", "above_valence_band_eV": 1.61, "below_conduction_band_eV": 0.32}], "formation_energy_with_fermi_level_at_valence_band_top_eV": {"+1": 0.51, "0": 1.79, "-1": 3.41, "-2": 5.82}, "formation_energy_with_fermi_level_in_mid_gap_eV": 1.47, "growth_for_these_energies": {"favours_the_defect": "most", "chemical_potentials_from_elements_at_0_K_eV": {"Al": 0.0, "Ca": -1.59}, "in_equilibrium_with": ["elemental Al", "solid AlP from the Materials Project"]}, "opposite_growth": {"chemical_potentials_from_elements_at_0_K_eV": {"Al": -1.24, "Ca": -2.0}, "in_equilibrium_with": ["solid Ca₃AlP₃ (structure by analogy)", "solid CaP from the Materials Project"], "adds_to_formation_energy_eV": 0.83}, "unpaired_electrons": {"+1": 0, "0": 1, "-1": 0}, "capture_of_a_carrier": {"charge_before": 0, "captures": "hole", "zero_phonon_line_eV": 1.28, "relaxation_energy_eV": 0.35, "mean_phonon_energy_meV": 31, "huang_rhys_factor": 11.1, "classical_barrier_to_nonradiative_capture_eV": 0.63, "emission_peak_if_radiative_eV": 0.94, "emission_width_at_300_K_eV": 0.33}}, "structure": {"cell": {"a": 12.631, "b": 9.821, "c": 6.46, "beta": 90.39}, "sites": [["Ca", "4e", 0, 0.0986, 0.25], ["Ca", "8f", 0.1206, 0.3708, 0.972], ["Al", "8f", 0.2037, 0.124, 0.5892], ["P", "8f", 0.1136, 0.3281, 0.4765], ["P", "8f", 0.1558, 0.0859, 0.9359]], "relaxed_in": "r²SCAN", "starting_structure": "a calculated one from the Materials Project"}, "ground_state": {"method": "r²SCAN", "program": "our DFT code", "energy_above_hull_meV_per_atom": 0, "magnetic_order": "none"}, "notes_on_the_results": {"notes": ["Charges from +1 to −3 were calculated, in a supercell of 54 atoms whose images lie 9.8 Å apart. There, at one mean-value k-point, away from Γ, VASP relaxed 19 defect structures with PBEsol, and then, with r²SCAN, the best at each charge that the defect held. A relaxation stops, often at its first step in the second functional, once it is predicted to gain under 4 meV more in the first or 8 meV in the second, and that gain is counted. One that runs out of steps may have up to 50 meV left. The size correction (after Kumagai and Oba) uses a static permittivity of 14 to 22 by axis. Of two sites it is on the one that is lowest at a charge of +1, by 0.41 eV in PBEsol. Its other charges were started only there, and on another site its levels may differ.", "Aligned by the mean electrostatic potential, HSE06's valence-band top lies 0.26 eV below r²SCAN's, and its conduction-band bottom 0.11 eV above r²SCAN's, whose gap is 1.56 eV with the supercell's settings. Unless it is said below, a deep level stays put while those edges move, so its depth changes by that edge's shift.", "At a charge of +1, it has 6 P at 2.55 to 3.06 Å and 2 Al at 3.34 Å, where Ca had 6 P at 2.84 to 3.04 Å and 2 Al at 3.38 Å. At a charge of 0, with one unpaired electron and 43% of the atoms' spin on one Al, it has 4 P at 2.54 to 2.76 Å and 2 Al at 3.36 Å, where Ca had 6 P at 2.84 to 3.04 Å and 2 Al at 3.38 Å (of which 2 P are now 3.30 to 3.33 Å away). At a charge of −1, it has 4 P at 2.64 to 2.86 Å and 2 Al at 3.36 Å, where Ca had 6 P at 2.84 to 3.04 Å and 2 Al at 3.38 Å (of which 2 P are now 3.33 Å away).", "At a charge of 0 the defect can capture a hole from the valence-band top, which frees 1.28 eV. The atoms then move, by 3.1 amu^½ Å in mass-weighted distance, and give 0.35 eV to phonons, so the emission peaks at 0.94 eV. Of that relaxation, 0.12 eV is the correction for the cell's size, mostly for the ions' polarisation beyond it. The motion and its forces are only those within the cell. By the forces that set off that motion, the phonons' mean energy is 31 meV, and so the Huang–Rhys factor is 11. That makes the band 0.25 eV wide at half its height in the cold, and 0.33 eV at 300 K. The two states' parabolas cross 0.63 eV up, which is the classical barrier to capture without light. Any error in HSE06's gap passes into these energies. Stiff modes rule the phonons' mean energy, so the Huang–Rhys factor is a lower bound. In our tests in GaN, this method's emission peaks were 0.15 to 0.9 eV too low.", "With the Fermi level at the valence-band top, the formation energy is 8.42 eV at a charge of −3. By these runs that charge is never stable, and in a larger cell the defect may not keep it.", "At a charge of −2, where it isn't stable, the last carriers may be the band's own, which only so small a cell holds near the defect. Only the nearest neighbours are listed, so longer bonds may be left out."]}, "run_times": {"this_property": ["Our DFT code, r²SCAN single point (18 atoms, 24 k-points): 9 s on 4 vCPUs (Intel Xeon Platinum 8375C).", "Our DFT code, HSE06 single point with band energies (18 atoms, 36 k-points, bands at 1 k-point): 3.3 min on 16 vCPUs (AMD EPYC).", "Our DFT code, r²SCAN single point with band energies (18 atoms, 50 k-points, bands at 4 k-points): 17 s on 4 vCPUs (Intel Xeon 6975P-C).", "Our DFT code, r²SCAN DFPT Γ-point phonons, permittivity and Born charges with their ground state (18 atoms, 48 k-points, further k-points of its own for the field's response): 5.5 min on 4 vCPUs (Intel Xeon 6975P-C).", "pydefect, finite-size charge corrections, 22 runs: 2 to 3 s each on 4 vCPUs (AMD EPYC), summing to 62 s.", "Its runs, timed or not, include those on the perfect crystal, and any on an element, but not those behind its hull of competing phases."]}}